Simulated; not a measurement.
{"formula": "Sm2Ti2O5S2", "space_group": "I4/mmm", "property": "relaxed structure and ground state", "method": {"name": "LAK", "program": "VASP 6.6.1", "in_general": "The crystal is relaxed with density functional theory in VASP, a plane-wave PAW code, using LAK, a meta-GGA functional, with spin. DFT starts from a learned potential's guess (PET-MAD or PET-OMat) where that lies near the starting structure, and from the starting structure too where the guess goes far. A few collinear magnetic orders are tried wherever a moment survives, and the relaxation keeps the starting symmetry unless such an order lowers it. All this is at 0 K, for perfectly ordered crystals, without zero-point energy, spin–orbit coupling, a Hubbard U or long-range dispersion forces. VASP gives the energies, forces and stresses, and our own optimiser moves the atoms and the cell, with the stress corrected for the finite cutoff.", "caveats": ["Sm's empty 4f level may really lie below the conduction band, and narrow the gap.", "Holding 4f in the core can leave false steps in formation energy against La and Lu, which keep it in the valence. We haven't measured them in LAK. A frozen 4f shell overstates the lanthanides' contraction. In our r²SCAN tests against measured cells, insulators' volumes were typically 2% too large with Pr or Nd and 1 to 2% too small with Dy to Tm, against 0.5% too large with Y, La or Lu.", "Our PAW files hold the 4f electrons of Sm in the core, as those of a trivalent ion, so its 4f moments and levels are left out unless a method treats that shell by name."]}, "notes": ["Sm is calculated as trivalent, with its 4f electrons held in the core, so their moment and levels are left out.", "Holding 4f in the core can leave false steps in formation energy against La and Lu, which keep it in the valence. We haven't measured them in LAK. A frozen 4f shell overstates the lanthanides' contraction. In our r²SCAN tests against measured cells, insulators' volumes were typically 2% too large with Pr or Nd and 1 to 2% too small with Dy to Tm, against 0.5% too large with Y, La or Lu. Sm's empty 4f level may really lie below the conduction band, and narrow the gap."], "structure": {"cell": {"a": 3.84, "c": 23.458}, "sites": [["Sm", "4e", 0, 0, 0.3349], ["Ti", "4e", 0, 0, 0.0768], ["O", "2a", 0, 0, 0], ["O", "8g", 0, 0.5, 0.0965], ["S", "4e", 0, 0, 0.2031]], "relaxed_in": "LAK", "starting_structure": "a measured one from the Crystallography Open Database", "before_relaxation": {"space_group": "I4/mmm", "cell": {"a": 3.819, "c": 22.964}, "sites": [["Sm", "4e", 0, 0, 0.3338], ["Ti", "4e", 0, 0, 0.0781], ["O", "2a", 0, 0, 0], ["O", "8g", 0, 0.5, 0.0975], ["S", "4e", 0, 0, 0.2037]]}}, "values": {"volume_Å3_per_atom": 15.73, "density_g_per_cm3": 5.19, "formation_energy_eV_per_atom": -3.181, "band_gap_eV": 1.44, "least_direct_gap_eV": 1.44, "magnetic_order_without_4f_moments": "none"}, "measured": ["Measured at an unlisted temperature: a = 3.819 Å and c = 22.964 Å (C. R. Acad. Sci. Paris, T. 1, Serie II 2, 93, 1999; COD 1009075). The relaxed volume is 3.3% larger. In the measured cell, the relaxed fractional coordinates put every atom within 0.03 Å of its measured place."], "notes_on_the_results": {"notes": ["Relaxed Sm₂Ti₂O₅S₂: space group I4/mmm, 11 atoms in the primitive cell, 15.73 Å³ per atom, 5.19 g/cm³", "Neighbours: Sm has 4 O at 2.51 Å and 5 S (4 at 2.86 and 1 at 3.09 Å). Ti has 5 O (1 at 1.80 and 4 at 1.98 Å) and 1 S at 2.96 Å [TiO₅S octahedron, uneven bonds, angles 76 to 104°]. O1 has 2 Ti at 1.80 Å (180° apart). O2 has 2 Ti at 1.98 Å (153° apart) and 2 Sm at 2.51 Å. S has 5 Sm (4 at 2.86 and 1 at 3.09 Å) and 1 Ti at 2.96 Å. The shortest Sm–Ti distance is 3.42 Å, Ti–Ti 3.60 Å and Sm–Sm 3.84 Å.", "Formation energy: −3.181 eV per atom, from rhombohedral Sm (space group R-3m, with weak antiferromagnetic 5d moments in LAK), ω-Ti (space group P6/mmm, ferrimagnetic in LAK, unlike the real metal; LAK puts this form 16 meV per atom lower than hcp Ti), O₂ molecules and orthorhombic S₈ (space group Fddd).", "Magnetism: no moments survive from a start with parallel spins. Sm's 4f moment is left out, since its 4f electrons are held in the core.", "Band gap (LAK): 1.44 eV, direct, at Γ."]}, "run_times": {"this_calculation": ["VASP, LAK single point, 2 runs (11 atoms): 1.9 min (25 k-points, spin-polarised, light settings) and 2.5 min (128 k-points) on 4 vCPUs (AMD EPYC).", "The learned potential PET-OMat, finite-difference Hessian to precondition DFT's relaxation (11 atoms): 13 s on 4 vCPUs (AMD EPYC).", "VASP, LAK relaxation (11 atoms, 25 k-points, 4 steps): 3.8 min on 4 vCPUs (AMD EPYC).", "VASP, LAK single point with band energies (11 atoms, 49 k-points, bands at 51 k-points): 5.7 min on 4 vCPUs (AMD EPYC).", "Together these used 56 vCPU-minutes."]}}